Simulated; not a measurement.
{"formula": "SrRuO3", "space_group": "R-3c", "property": "magnetocrystalline anisotropy and orbital moments", "method": {"name": "r²SCAN with spin–orbit coupling, by second variation with a local stand-in for r²SCAN's exchange–correlation kernel in the spins' response", "program": "dft", "known_error": "On 20 ferromagnetic metals in our tests, given their measured structures and orders, it had the measured easy direction for 15 and the anisotropy constant within a factor of two for 10, but another order can reverse its sign."}, "notes": ["These values belong to the calculated collinear order, which may well not be the real one, and another order would have others.", "The finest k-mesh has 2,744 points, with 77 empty bands and a smearing of 0.1 eV.", "The remaining notes are on the crystal's structure and ground state.", "Without a U, r²SCAN can turn an insulating oxide or halide with moments into a metal.", "r²SCAN can give a metal moments that are too large, or that the real one lacks, and can choose the wrong order."], "caution": "The crystal's structure or ground state is in some doubt; see the notes after the results.", "values": {"anisotropy_constant_MJ_per_m3": null}, "structure": {"cell": {"a": 5.598, "c": 13.414}, "sites": [["Sr", "6a", 0, 0, 0.25], ["Ru", "6b", 0, 0, 0], ["O", "18e", 0.4471, 0, 0.25]], "relaxed_in": "r²SCAN", "starting_structure": "a calculated one from the Open Quantum Materials Database"}, "ground_state": {"method": "r²SCAN", "program": "dft", "energy_above_hull_meV_per_atom": 0, "magnetic_order": "ferromagnetic"}, "notes_on_the_results": {"notes": ["None of the figures below is given as a value, since it is an oxide or a halide that comes out as a metal, which is often false and then spoils the anisotropy.", "Spin–orbit coupling is added to the collinear state by second variation. In r²SCAN the spin moments within atomic spheres are Ru 1.13, O 0.17 μB. The net spin moment gives μ₀M = 0.38 T.", "The easiest direction comes out as [−0.04 −0.09 1]. Spins along a cost 0.0139 meV per magnetic atom more, and along [0.50 1 0.01], the hardest, 0.0141. The barrier between the first two is K = 0.037 MJ/m³, to within about 0.063 from the k-points and their smearing.", "Orbital moments within atomic spheres, in second variation, with the spins along [−0.04 −0.09 1] and then along a, and positive where parallel to the atom's spin: Ru 0.024 and 0.028; O 0.004 and 0.005 μB.", "The remaining notes are on the crystal's structure and ground state.", "The crystal's relaxation began in space group C2/c with 10 atoms in the primitive cell, and ended within 0.03 Å of the higher symmetry of space group R-3c.", "The ground state leaves out spin–orbit coupling, which is strong on Ru, and can change or remove the moments, and with them the order and any gap."]}, "run_times": {"this_property": ["r²SCAN single point with force-theorem magnetic anisotropy, 2 runs (10 atoms, 7×7×7 k-mesh, spin-polarised): 29 s and 94 s (14×14×14 k-mesh for the non-self-consistent bands) on 16 vCPUs (AMD EPYC).", "pymatgen, Ewald sums of magnetic dipoles: 1 s on 4 vCPUs (Intel Xeon).", "Together these used 33 vCPU-minutes."]}}